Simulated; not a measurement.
{"film": "amorphous SnO₂", "guest": "Pb", "method": "Plane-wave PAW DFT in our DFT code, at Γ, in fixed periodic cells with one added atom of the guest. Many starts were proposed by a learned potential, and r²SCAN found every structure here, with a cutoff of 330 eV, coarse grids and a held total spin. Energies are single points at those structures, with a free spin and the program's search for lower electronic states, in r²SCAN, r²SCAN+rVV10 and PBEsol at 570 eV, and in HSE06 and DD-PBE0 at 510 eV. (The cutoffs are smooth, and the program's warnings quote their upper ends, 10% higher.) Another method may prefer another site, spin or path than r²SCAN's. DD-PBE0 is PBE0 with 1/ε∞ of exact exchange, here 0.23. A full shell with a wide gap was tested for a magnetic state only in r²SCAN. There is no spin–orbit coupling, and no thermal or zero-point term. A cell's highest filled and lowest empty Kohn–Sham levels are given where they lie at the guest, shifted for its images, which can put them outside the gap.", "cells": "The film is modelled by 6 periodic cells, with no surface, which were chosen from 8 for a low energy and a wide gap. First the learned potential PET-MAD-S 1.6 quenched them from the melt at a median rate of about 60 K/ps, with springs to keep hot anions from pairing. r²SCAN, in an earlier build of our DFT code, then aged each by keeping whichever of over 100 local disturbances lowered it, and r²SCAN+rVV10 relaxed it to zero stress. This record uses 2 of them.", "check_against_measurements": "We found no measured energy of solution or charge level to check these against. Ten ions' bonds in silica, two silicate glasses and As₂Se₃ were a mean of 3.7% from those in X-ray absorption, and mostly too long, which missed our mark of 3%. The measured ions have compensating charges nearby, which these lack, and six are in a glass of another composition.", "known_errors": "Cells scatter by a median 0.14 eV, and in 10 trials another seed's first search moved the stablest energy by a mean of 0.15 eV (each about 6% of a typical one), and at worst by 0.65 eV. In cells four times as large, 9 energies at charge +1 moved by a mean of 0.02 eV (about 1%), 16 at +2 by 0.10 eV (2%), and 10 at higher charges by 0.25 eV (5%), and at worst by 0.53 eV. About a tenth of charged sites have a potential that is centred away from the guest, and can be further off. VASP's r²SCAN, at the same structures, differed from 21 energies of solution by a mean of 0.04 eV (1.5%). A search twice as hard found a site over 0.1 eV lower for 16 of 81 charges, and ended that much higher for 3. Real films have rarer and deeper sites, and other defects, than a few small cells do, and their density may differ.", "film_alone": {"atoms_in_a_cell": {"O": 70, "Sn": 35}, "density_g_per_cm3": 6.86, "r²SCAN_permittivity_at_Γ_as_a_median_of_three_cells": {"static": 14.66, "optical": 4.26}, "gap_at_Γ_eV": {"r²SCAN": 1.22, "r²SCAN+rVV10": 1.19, "PBEsol": 0.62, "HSE06": 2.26, "DD-PBE0": 2.8}}, "definitions": "An energy of solution is that of moving one atom from its own crystal (fcc Pb, relaxed in each semilocal method on a dense mesh), or from the vacuum, to the lowest site found in a cell. Any electrons go to or from the middle of that method's gap. A real contact sets another Fermi level, and each eV higher adds the charge × 1 eV, so a negative energy needn't mean that the metal dissolves. A charge is the whole cell's, and needn't be the guest's oxidation state. Its images are corrected by Kumagai and Oba's scheme. Charges from 0 to +4 were tried. A learned potential relaxed over 100 starts in a cell, in its voids and its bonds, and at each charge r²SCAN relaxed the lowest few and some others. The guest replaces no atom, so a slow reaction with the film could end lower. A charge has values only if r²SCAN leaves no loose electron, hole or spin in the film in at least half of the cells, though the film's own bonds may take up or give a pair of electrons. A level under 0 or over the gap lies in a band. Two of the film's atoms count as bonded up to 0.33 Å over their covalent radii's sum, unless both are Si, Ge, B or P and they share two or more N, O or C neighbours. A bond is listed as broken or made only if their distance also changes by over 0.5 Å, and a metal's contacts with metals, Si or Ge aren't listed.", "references'_moments_μB": {"the_free_atom": 2.0}, "doubts": ["Some of these results are doubtful; see the notes after them."], "notes_on_the_results": {"doubts": ["At charge +2 in cell 1, in r²SCAN, r²SCAN+rVV10, PBEsol, HSE06 and DD-PBE0, an electron lies in the film, away from the guest.", "At charge +2 in cell 1, the program questions the state or energy in HSE06 and DD-PBE0 (gap_may_close).", "At charge +2 in cell 2, in PBEsol, an electron lies in the film, away from the guest.", "At charge +2, the cells' sites rank quite differently in HSE06 than in r²SCAN, so the mean there is probably too high, and its levels unsure.", "At charge +3 in cell 1, in r²SCAN, r²SCAN+rVV10, PBEsol, HSE06 and DD-PBE0, an electron lies in the film, away from the guest.", "At charge +3 in cell 1, the program questions the state or energy in HSE06 and DD-PBE0 (gap_may_close).", "At charge +3 in cell 2, in PBEsol, a hole lies in the film, or in a new bond between its anions.", "At charge +3 in cell 2, the program questions the state or energy in HSE06 and DD-PBE0 (gap_may_close).", "At charge +3 in cell 2, the charge may only just stay at the guest, as it didn't in the search's first look, which can have been at another site."]}, "run_times": ["the guest's starting places, by geometry alone, 2 runs: 6 to 7 s each on 4 vCPUs (AMD EPYC 9755).", "relaxations with a learned potential, and not DFT, 20 runs (106 atoms): 4 to 22 s each on one shared H100.", "relaxations at each charge, in r²SCAN at the searches' cutoff, in our DFT code, 2 runs (106 atoms): 51 to 101 s each on one H100.", "single points in r²SCAN, then r²SCAN+rVV10, then PBEsol, with the search for lower states, in our DFT code, 8 runs (105 to 106 atoms): 126 to 318 s each on 8 vCPUs (AMD EPYC, AMD EPYC 9755).", "single points in HSE06, then DD-PBE0, with the search for lower states, in our DFT code, 2 runs (105 atoms): 25 to 34 s each on one H200.", "relaxations at each charge, in r²SCAN at the searches' cutoff, in our DFT code, 2 runs (106 atoms): 97 to 120 s each on 4 vCPUs (AMD EPYC 9755).", "single points in HSE06, then DD-PBE0, with the search for lower states, in our DFT code, 6 runs (106 atoms): 26 to 42 s each on one H100.", "relaxations of the film with the guest taken out, in r²SCAN at the searches' cutoff, in our DFT code, 2 runs (105 atoms): 237 to 1,114 s each on 4 vCPUs (AMD EPYC 9755).", "single points in r²SCAN, with the search for lower states, in our DFT code, 2 runs (105 atoms): 95 to 147 s each on 8 vCPUs (AMD EPYC 9755).", "the free atom in r²SCAN, in our DFT code (1 atoms): 520 s on 8 vCPUs (AMD EPYC).", "the free atom in r²SCAN+rVV10, in our DFT code (1 atoms): 533 s on 8 vCPUs (AMD EPYC).", "the free atom in PBEsol, in our DFT code (1 atoms): 472 s on 8 vCPUs (AMD EPYC).", "the free atom in HSE06, in our DFT code (1 atoms): 110 s on 8 vCPUs (AMD EPYC).", "the free atom in DD-PBE0, in our DFT code (1 atoms): 139 s on 8 vCPUs (AMD EPYC 9755).", "the guest's own crystal, relaxed in r²SCAN, in our DFT code (1 atoms): 16 s on 8 vCPUs (AMD EPYC).", "the guest's own crystal, relaxed in r²SCAN+rVV10, in our DFT code (1 atoms): 16 s on 8 vCPUs (AMD EPYC).", "the guest's own crystal, relaxed in PBEsol, in our DFT code (1 atoms): 12 s on 8 vCPUs (AMD EPYC)."]}